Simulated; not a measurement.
{"formula": "Pd6BiSb", "space_group": "P4/mmm", "property": "plasma frequency and Fermi velocity", "method": {"name": "r²SCAN", "program": "The DFT code and BoltzTraP2 26.3.1", "known_error": "In our tests on 28 metals, its plasma frequencies missed the measured ones by 13% in the median and were mostly too high, most of all in the magnets Fe and FeSn, at 1.7 and 2.6 times the measured."}, "notes": ["BoltzTraP2 interpolated the bands from 936 irreducible k-points. The sums over the Fermi surface are at 300 K, without spin–orbit coupling. The plasma frequency is Drude's, unscreened. All electrons are taken to have one mean free path λ, which isn't calculated. Correlations that make electrons heavier are left out."], "structure": {"cell": {"a": 5.764, "c": 4.042}, "sites": [["Pd", "2e", 0, 0.5, 0.5], ["Pd", "4j", 0.2561, 0.2561, 0], ["Bi", "1b", 0, 0, 0.5], ["Sb", "1d", 0.5, 0.5, 0.5]], "relaxed_in": "r²SCAN", "starting_structure": "a calculated one from the Alexandria database"}, "values": {"plasma_frequency_eV": 4.32, "rms_fermi_velocity_1e5_m_per_s": 3.6, "resistivity_times_mean_free_path_1e-16_ohm_m2": 11.3, "lowest_plasma_frequency_eV": 3.99, "highest_plasma_frequency_eV": 4.48, "resistivity_times_mean_free_path_along_best_axis_1e-16_ohm_m2": 10.7, "resistivity_times_mean_free_path_along_worst_axis_1e-16_ohm_m2": 12.7}, "ground_state": {"method": "r²SCAN", "program": "dft", "energy_above_hull_meV_per_atom": 55, "magnetic_order": "none"}, "notes_on_the_results": {"notes": ["The plasma frequency is 4.48 eV in the ab plane and 3.99 along c, with a root mean square of 4.32. On their own k-mesh, these sums have 0.93 states per eV and atom at the Fermi level.", "The resistivity times λ is 10.7 × 10⁻¹⁶ Ω m² in the ab plane and 12.7 along c, with a harmonic mean of 11.3."]}, "run_times": {"this_property": ["r²SCAN single point with band energies, 2 runs (8 atoms, 320 k-points): 26 s (bands at 69 k-points) and 38 s (bands at 150 k-points) on 4 vCPUs (Intel Xeon).", "r²SCAN single point with band energies, 5 runs (8 atoms, 320 k-points): from 8 s (bands at 385 k-points) to 27 s (bands at 936 k-points) on 16 vCPUs, summing to 78 s.", "BoltzTraP2, band interpolation and Boltzmann transport, 4 runs (8 atoms, 4 bands): from 6 s (69 irreducible k-points) to 12 s (936 irreducible k-points) on 4 vCPUs (AMD EPYC), summing to 35 s.", "Together these used 27 vCPU-minutes."]}}